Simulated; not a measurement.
{"material": "Cu(111) on Mo₂N(101) (anti-anatase structure)", "family": "metal films on conducting carbides and nitrides", "design": {"metal": "Cu(111)", "substrate": "Mo2N(101)"}, "interface": "Cu(111) on Mo₂N(101) (anti-anatase structure)", "metal_structure": "fcc", "model": "A clean film on a clean face, at 0 K. It is strained to a common cell with at least six of its atoms to a layer, and never to a smaller one or a multiple of that, even where the two lattices match, so it usually meets the face at many different sites. The work of adhesion is the work to part them, or twice the metal's surface energy if that is less. The contact angle follows from it by the Young–Dupré equation.", "method": "r²SCAN+rVV10 with PAW at 450 eV, in the DFT code. The learned potential PET-MAD searched for the face's reconstruction and the film's placing, and DFT relaxed the lowest that it found, with the ceramic's lower half held and the film's outer layers rigid. There is no dipole correction. Each material's crystal and surface energy, and an insulator's band edges, were calculated once beforehand, and aren't among this design's timed runs.", "check_against_measurements": {"summary": "The work of adhesion was compared with published wetting, mostly read at second hand (Samsonov 1980, Xiao 1996, Nicholas 1998, Frage 2002, and others). Nearly all is of liquid drops, whose works were divided by 0.78, the median ratio of the liquids' measured tensions to the calculated surface energies. Only six pairs on these crystals were scored, too few for a verdict. Changes between Ag, Cu, Co and Ni on TiN were 0.89 J/m² off, against 1.68 for predicting none. The one change of substrate was 2.7 J/m² off, against a single doubtful angle for Co on ZrN, so the least change is supported only for a change of metal. On TiN and TiC, Ag, Cu, Co and Sn came out 0.5 to 1.2 J/m² too high. Pairs that reacted in the laboratory or were disputed were left out, though some are allowed here, such as Co on TiC. The angle was not scored, and the height is unchecked. Those six are all on the rock salt structure. Two that were found later, Cu on Mo₂C and Ag on Ti₂SnC, were missed by 0.1 and 0.2 J/m². The second was calculated to wet fully, so its value is just twice silver's surface energy. The other structures are unchecked, as are films of Sb, Bi and compounds.", "properties": {"work of adhesion": {"bar": "missed, with an error in a change of 1.30 J/m² where at most 0.45 was allowed, on 4 independent changes where 8 were needed", "least_change_taken_as_resolved": "1.5 J/m²"}}}, "work_of_adhesion_J_per_m2": 2.74, "work_to_part_J_per_m2": 2.74, "work_to_part_before_sides_relax_J_per_m2": 3.21, "work_to_part_by_PET_MAD_J_per_m2": 2.18, "given_back_as_sides_relax_J_per_m2": {"film": 0.37, "ceramic": 0.1}, "contact_angle_degrees": 61, "metal_surface_energy_J_per_m2": 1.85, "ceramic_surface_energy_mean_of_both_faces_J_per_m2": 2.63, "first_layer_above_highest_ceramic_atom_angstrom": 1.77, "first_layer_to_nearest_ceramic_atom": {"Cu–Mo": {"least_angstrom": 2.4, "mean_angstrom": 2.72, "film_atoms": 14, "film_atoms_near_the_least": 6, "near_means_within_angstrom": 0.35}, "Cu–N": {"least_angstrom": 1.97, "mean_angstrom": 2.49, "film_atoms": 14, "film_atoms_near_the_least": 7, "near_means_within_angstrom": 0.35}}, "in_the_top_angstrom_of_a_cell_of_the_bare_face": "1 N and 1 Mo", "area_angstrom2": 76.2, "film_principal_strains": [0.0181, -0.026], "angle_as_laid_between_film_shortest_in_plane_bond_and_face_shortest_repeat_degrees": 31.1, "k_mesh": [6, 2, 1], "crystals": ["Mo₂N is indexed in I41/amd, with a = 4.248 Å, c = 7.903 Å, as DFT relaxed it. It started from the Crystallography Open Database's entry 1541975, which PET-MAD relaxed first."], "structure_relaxed_by_PET_MAD": {"cell_angstrom": [[1.818, 3.839, 0.0], [-16.219, 7.678, 0.0], [0.0, 0.0, 29.342]], "elements": ["Mo", "Mo", "Mo", "Mo", "N", "N", "N", "N", "N", "N", "N", "N", "Mo", "Mo", "Mo", "Mo", "Mo", "Mo", "Mo", "Mo", "Mo", "Mo", "Mo", "Mo", "Mo", "Mo", "Mo", "Mo", "N", "N", "N", "N", "N", "N", "N", "N", "Mo", "Mo", "Mo", "Mo", "Mo", "Mo", "Mo", "Mo", "Mo", "Mo", "Mo", "Mo", "Mo", "Mo", "Mo", "Mo", "N", "N", "N", "N", "N", "N", "N", "N", "Mo", "Mo", "Mo", "Mo", "Mo", "Mo", "Mo", "Mo", "Mo", "Mo", "Mo", "Mo", "Cu", "Cu", "Cu", "Cu", "Cu", "Cu", "Cu", "Cu", "Cu", "Cu", "Cu", "Cu", "Cu", "Cu", "Cu", "Cu", "Cu", "Cu", "Cu", "Cu", "Cu", "Cu", "Cu", "Cu", "Cu", "Cu", "Cu", "Cu", "Cu", "Cu", "Cu", "Cu", "Cu", "Cu", "Cu", "Cu", "Cu", "Cu", "Cu", "Cu", "Cu", "Cu", "Cu", "Cu", "Cu", "Cu", "Cu", "Cu", "Cu", "Cu", "Cu", "Cu", "Cu", "Cu", "Cu", "Cu"], "positions_angstrom": [[1.42, 4.019, 5.693], [-3.543, 4.019, 5.693], [-6.689, 7.858, 5.693], [-11.653, 7.858, 5.693], [0.513, 2.096, 5.5], [-2.633, 5.936, 5.5], [-7.597, 5.936, 5.5], [-10.743, 9.775, 5.5], [-0.263, 4.812, 6.407], [-5.227, 4.812, 6.407], [-8.373, 8.652, 6.407], [-13.336, 8.652, 6.407], [-1.127, 2.87, 6.519], [-4.273, 6.709, 6.519], [-9.237, 6.709, 6.519], [-12.383, 10.548, 6.519], [-1.851, 5.567, 7.386], [-6.815, 5.567, 7.386], [-9.961, 9.407, 7.386], [-14.924, 9.407, 7.386], [0.803, 4.306, 8.244], [-4.16, 4.306, 8.244], [-7.306, 8.146, 8.244], [-12.27, 8.146, 8.244], [-1.637, 3.115, 9.161], [-4.783, 6.954, 9.161], [-9.746, 6.954, 9.161], [-12.893, 10.793, 9.161], [-0.841, 5.085, 9.241], [-5.805, 5.085, 9.241], [-8.951, 8.924, 9.241], [-13.915, 8.924, 9.241], [-0.175, 0.083, 10.17], [-3.321, 3.922, 10.17], [-8.285, 3.922, 10.17], [-11.431, 7.762, 10.17], [0.646, 2.044, 10.222], [-4.318, 2.044, 10.222], [-7.464, 5.883, 10.222], [-12.428, 5.883, 10.222], [-1.882, 0.888, 11.155], [-5.017, 4.738, 11.181], [-9.969, 4.724, 11.197], [-13.119, 8.543, 11.18], [-2.285, 3.425, 11.983], [-5.412, 7.256, 12.037], [-10.379, 7.255, 12.039], [-13.536, 11.085, 11.995], [0.018, 2.331, 12.89], [-3.067, 6.188, 12.886], [-7.993, 6.168, 12.946], [-11.202, 9.976, 12.977], [0.966, 4.201, 12.864], [-3.96, 4.224, 12.915], [-7.074, 8.076, 12.974], [-12.082, 8.022, 12.96], [-2.309, 2.266, 15.692], [-5.189, 6.2, 15.67], [-10.423, 6.122, 15.712], [-13.857, 9.916, 15.671], [-0.596, 4.977, 13.97], [-5.473, 5.037, 14.015], [-8.682, 8.797, 14.001], [-13.726, 8.752, 13.949], [-16.159, 7.64, 14.615], [-2.915, 3.806, 14.635], [-7.9, 3.869, 14.774], [-11.193, 7.668, 14.766], [-0.333, 2.334, 15.526], [-3.27, 6.184, 15.538], [-8.495, 6.36, 15.441], [-11.874, 10.104, 15.5], [-2.955, 8.163, 17.503], [-2.71, 5.678, 17.878], [-5.39, 9.27, 17.58], [-5.104, 6.814, 17.591], [-7.748, 10.434, 17.765], [-7.422, 7.904, 17.498], [-9.999, 11.601, 17.559], [-9.776, 9.052, 17.083], [-12.251, 12.637, 17.379], [-11.952, 10.19, 17.939], [-14.527, 13.708, 17.942], [-14.323, 11.295, 17.492], [-16.892, 14.794, 17.498], [-16.596, 12.312, 17.381], [-4.227, 5.728, 19.744], [-2.103, 7.12, 19.717], [-6.513, 6.813, 19.682], [-4.435, 8.179, 19.634], [-8.81, 7.936, 19.646], [-6.754, 9.276, 19.709], [-11.073, 8.97, 19.747], [-9.097, 10.375, 19.737], [-13.486, 10.113, 19.737], [-11.349, 11.533, 19.756], [-15.731, 11.258, 19.73], [-13.634, 12.531, 19.748], [-18.037, 12.248, 19.739], [-16.066, 13.674, 19.742], [-3.55, 7.045, 21.786], [-3.301, 4.577, 21.786], [-5.868, 8.142, 21.786], [-5.618, 5.674, 21.786], [-8.185, 9.239, 21.786], [-7.935, 6.771, 21.786], [-10.502, 10.336, 21.786], [-10.252, 7.868, 21.786], [-12.819, 11.433, 21.786], [-12.569, 8.965, 21.786], [-15.136, 12.53, 21.786], [-14.886, 10.062, 21.786], [-17.453, 13.626, 21.786], [-17.203, 11.158, 21.786], [-2.945, 8.325, 23.842], [-2.695, 5.857, 23.842], [-5.262, 9.422, 23.842], [-5.012, 6.954, 23.842], [-7.579, 10.519, 23.842], [-7.329, 8.05, 23.842], [-9.896, 11.616, 23.842], [-9.646, 9.147, 23.842], [-12.213, 12.712, 23.842], [-11.963, 10.244, 23.842], [-14.53, 13.809, 23.842], [-14.28, 11.341, 23.842], [-16.847, 14.906, 23.842], [-16.597, 12.438, 23.842]]}, "structure_relaxed_by_DFT": {"cell_angstrom": [[1.818, 3.839, 0.0], [-16.219, 7.678, 0.0], [0.0, 0.0, 29.342]], "elements": ["Mo", "Mo", "Mo", "Mo", "N", "N", "N", "N", "N", "N", "N", "N", "Mo", "Mo", "Mo", "Mo", "Mo", "Mo", "Mo", "Mo", "Mo", "Mo", "Mo", "Mo", "Mo", "Mo", "Mo", "Mo", "N", "N", "N", "N", "N", "N", "N", "N", "Mo", "Mo", "Mo", "Mo", "Mo", "Mo", "Mo", "Mo", "Mo", "Mo", "Mo", "Mo", "Mo", "Mo", "Mo", "Mo", "N", "N", "N", "N", "N", "N", "N", "N", "Mo", "Mo", "Mo", "Mo", "Mo", "Mo", "Mo", "Mo", "Mo", "Mo", "Mo", "Mo", "Cu", "Cu", "Cu", "Cu", "Cu", "Cu", "Cu", "Cu", "Cu", "Cu", "Cu", "Cu", "Cu", "Cu", "Cu", "Cu", "Cu", "Cu", "Cu", "Cu", "Cu", "Cu", "Cu", "Cu", "Cu", "Cu", "Cu", "Cu", "Cu", "Cu", "Cu", "Cu", "Cu", "Cu", "Cu", "Cu", "Cu", "Cu", "Cu", "Cu", "Cu", "Cu", "Cu", "Cu", "Cu", "Cu", "Cu", "Cu", "Cu", "Cu", "Cu", "Cu", "Cu", "Cu", "Cu", "Cu"], "positions_angstrom": [[1.42, 4.019, 5.693], [-3.543, 4.019, 5.693], [-6.689, 7.858, 5.693], [-11.653, 7.858, 5.693], [0.513, 2.096, 5.5], [-2.633, 5.936, 5.5], [-7.597, 5.936, 5.5], [-10.743, 9.775, 5.5], [-0.263, 4.812, 6.407], [-5.227, 4.812, 6.407], [-8.373, 8.652, 6.407], [-13.336, 8.652, 6.407], [-1.127, 2.87, 6.519], [-4.273, 6.709, 6.519], [-9.237, 6.709, 6.519], [-12.383, 10.548, 6.519], [-1.851, 5.567, 7.386], [-6.815, 5.567, 7.386], [-9.961, 9.407, 7.386], [-14.924, 9.407, 7.386], [0.803, 4.306, 8.244], [-4.16, 4.306, 8.244], [-7.306, 8.146, 8.244], [-12.27, 8.146, 8.244], [-1.637, 3.115, 9.161], [-4.783, 6.954, 9.161], [-9.746, 6.954, 9.161], [-12.893, 10.793, 9.161], [-0.841, 5.085, 9.241], [-5.805, 5.085, 9.241], [-8.951, 8.924, 9.241], [-13.915, 8.924, 9.241], [-0.175, 0.083, 10.17], [-3.321, 3.922, 10.17], [-8.285, 3.922, 10.17], [-11.431, 7.762, 10.17], [0.646, 2.044, 10.222], [-4.318, 2.044, 10.222], [-7.464, 5.883, 10.222], [-12.428, 5.883, 10.222], [-1.853, 0.892, 11.14], [-4.992, 4.734, 11.153], [-9.943, 4.734, 11.178], [-13.092, 8.558, 11.164], [-2.287, 3.422, 11.971], [-5.419, 7.265, 12.006], [-10.367, 7.258, 12.017], [-13.521, 11.086, 11.975], [-0.01, 2.335, 12.85], [-3.127, 6.198, 12.859], [-8.012, 6.172, 12.914], [-11.208, 9.98, 12.937], [0.965, 4.164, 12.87], [-3.977, 4.202, 12.923], [-7.082, 8.053, 12.987], [-12.085, 7.996, 12.954], [-2.322, 2.238, 15.678], [-5.211, 6.166, 15.658], [-10.426, 6.121, 15.74], [-13.855, 9.9, 15.668], [-0.599, 4.942, 13.951], [-5.501, 5.005, 14.016], [-8.696, 8.782, 14.017], [-13.735, 8.744, 13.934], [-16.11, 7.634, 14.613], [-2.902, 3.803, 14.638], [-7.882, 3.865, 14.767], [-11.17, 7.665, 14.754], [-0.335, 2.315, 15.488], [-3.296, 6.15, 15.52], [-8.512, 6.32, 15.436], [-11.854, 10.07, 15.477], [-2.958, 8.151, 17.447], [-2.703, 5.675, 17.824], [-5.385, 9.242, 17.52], [-5.108, 6.8, 17.534], [-7.764, 10.418, 17.712], [-7.43, 7.883, 17.402], [-10.035, 11.591, 17.466], [-9.78, 9.029, 17.043], [-12.294, 12.621, 17.269], [-11.992, 10.18, 17.881], [-14.549, 13.708, 17.877], [-14.346, 11.28, 17.427], [-16.89, 14.796, 17.44], [-16.613, 12.319, 17.232], [-4.233, 5.718, 19.669], [-2.108, 7.109, 19.649], [-6.524, 6.804, 19.596], [-4.441, 8.172, 19.577], [-8.816, 7.929, 19.568], [-6.761, 9.266, 19.635], [-11.079, 8.958, 19.655], [-9.113, 10.364, 19.657], [-13.504, 10.104, 19.668], [-11.358, 11.528, 19.672], [-15.743, 11.25, 19.65], [-13.646, 12.522, 19.662], [-18.041, 12.238, 19.663], [-16.075, 13.664, 19.67], [-3.551, 7.048, 21.7], [-3.302, 4.58, 21.7], [-5.868, 8.145, 21.7], [-5.619, 5.677, 21.7], [-8.185, 9.242, 21.7], [-7.936, 6.774, 21.7], [-10.503, 10.339, 21.7], [-10.253, 7.871, 21.7], [-12.82, 11.436, 21.7], [-12.57, 8.968, 21.7], [-15.137, 12.533, 21.7], [-14.887, 10.065, 21.7], [-17.454, 13.63, 21.7], [-17.204, 11.162, 21.7], [-2.946, 8.328, 23.756], [-2.696, 5.86, 23.756], [-5.263, 9.425, 23.756], [-5.013, 6.957, 23.756], [-7.58, 10.522, 23.756], [-7.33, 8.054, 23.756], [-9.897, 11.619, 23.756], [-9.647, 9.151, 23.756], [-12.214, 12.716, 23.756], [-11.964, 10.248, 23.756], [-14.531, 13.813, 23.756], [-14.281, 11.345, 23.756], [-16.848, 14.91, 23.756], [-16.598, 12.442, 23.756]]}, "run_times": ["search of a film's placings with PET-MAD (128 atoms): 126 s on 16 vCPUs (AMD EPYC).", "r²SCAN+rVV10 relaxation of a slab, 5 runs (56 to 128 atoms): 62 to 569 s each on 16 vCPUs (AMD EPYC)."]}